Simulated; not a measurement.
{"formula": "Fe2Pt3Au", "space_group": "P4/mmm", "property": "Bader charges", "method": {"name": "r²SCAN, with Bader's analysis of the density", "program": "our DFT code", "known_error": "In our tests on over 100 crystals, our DFT code's and VASP's mean charges of an element differed by 0.01 e in the median, and by about 0.3 e at most, in perchlorates, where our DFT code's match a calculation with all the electrons."}, "notes": ["Sites are numbered by element in the order of the structure's list, and are given only where an element's atoms differ by 0.05 e or more.", "A Bader charge is not an oxidation state: in a salt it's usually smaller, and in an alloy it also counts how the atoms share the space.", "Our own script averages the atoms' charges, and gives any maximum of the density on a bond between two like atoms of a non-metal or metalloid to those atoms.", "Electrons between the atoms, as in an electride, count as an atom's unless the density has a maximum there.", "The values leave out spin–orbit coupling.", "The remaining notes are on the crystal's structure and ground state.", "r²SCAN puts the magnetic metals Cr, Fe and Co too low in energy beside many of their compounds, so one that has been made can seem unstable, most of all where that element is among its competing phases.", "r²SCAN can give a metal moments that are too large, or that the real one lacks, and can choose the wrong order."], "caution": "The crystal's structure or ground state is in some doubt; see the notes after the results.", "values": {"mean_charges_e": {"Fe": 0.84, "Pt": -0.56, "Au": -0.01}, "charges_of_unlike_sites_e": {"Pt1": -0.78, "Pt2": -0.44}, "mean_basin_volumes_Å3": {"Fe": 9.8, "Pt": 17.5, "Au": 16.6}}, "structure": {"cell": {"a": 2.77, "c": 11.553}, "sites": [["Fe", "2g", 0, 0, 0.1595], ["Pt", "1c", 0.5, 0.5, 0], ["Pt", "2h", 0.5, 0.5, 0.3117], ["Au", "1b", 0, 0, 0.5]], "relaxed_in": "r²SCAN", "starting_structure": "a calculated one from the Alexandria database"}, "ground_state": {"method": "r²SCAN", "program": "our DFT code", "energy_above_hull_meV_per_atom": 31, "magnetic_order": "ferromagnetic", "kind_of_order_is_decided_in_this_method": false}, "notes_on_the_results": {"notes": ["The remaining notes are on the crystal's structure and ground state.", "The magnetic order is undecided, since the lowest states are too close to rank with confidence."]}, "run_times": {"this_property": ["Our DFT code, r²SCAN single point with Bader charges (6 atoms, 1,568 k-points, spin-polarised): 79 s on 4 vCPUs (AMD EPYC)."]}}